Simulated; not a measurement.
{"formula": "LaCu2Sn", "space_group": "P6_3/mmc", "property": "relaxed structure and formation energy", "method": {"name": "r²SCAN", "program": "dft", "known_error": "On alloys and other crystals with few anions or none in our tests, it missed measured formation enthalpies by 0.05 eV per atom and volumes by 1.5% on average. Its competing phases and elements may have used any of our builds. Put on one zero, their energies agreed within 0.13 meV per atom in nine of ten, but about one magnetic run in fifty ended in another state."}, "notes": ["A learned potential took the relaxation's first steps, and DFT finished it. No distortion of lower symmetry was looked for, except any that an order of spins or orbitals brings, so the crystal may be unstable against one.", "The values with spin–orbit coupling rest on a further run, with no atom moved. All the others leave it out.", "The hull is built from a list of measured and predicted phases of these elements, in the same method. Most of those were relaxed by a learned potential and then loosely by DFT, which in a few left the potential's cell as it was.", "In our tests the cohesive energies of 22 transition metals missed by 0.4 eV per atom on average, and a compound carries its elements' errors in proportion.", "The states at the Fermi level are averaged over about 0.1 eV.", "The formation energy is relative to double hcp La, fcc Cu and grey Sn.", "r²SCAN puts grey tin, the reference for Sn, about 0.1 eV per atom too far below white tin, the metal (against the real difference in Mehl et al., arXiv:2010.07168). So a metal's formation energy can be about 0.1 eV too high for each Sn atom, as our fit to measured intermetallics also finds, with a wide scatter. That changes its energy above the hull only where elemental Sn is a competing phase."], "structure": {"cell": {"a": 4.494, "c": 9.525}, "sites": [["La", "2c", "1/3", "2/3", 0.25], ["Cu", "4f", "1/3", "2/3", 0.5823], ["Sn", "2a", 0, 0, 0]], "relaxed_in": "r²SCAN", "before_relaxation": {"source": "a calculated one from the Alexandria database", "space_group": "P6_3/mmc", "cell": {"a": 4.616, "c": 9.062}, "sites": [["La", "2c", "1/3", "2/3", 0.25], ["Cu", "4f", "1/3", "2/3", 0.5975], ["Sn", "2a", 0, 0, 0]]}}, "values": {"formation_energy_eV_per_atom": -0.394, "energy_above_hull_meV_per_atom": 107, "cohesive_energy_eV_per_atom": 4.14, "band_gap_eV": 0.0, "states_at_fermi_level_per_eV_per_atom": 0.86, "unenhanced_sommerfeld_coefficient_mJ_per_K2_per_mol_of_atoms": 2.02, "density_g_per_cm3": 7.67, "volume_Å3_per_atom": 20.83, "magnetic_order": "none", "formation_energy_with_spin_orbit_eV_per_atom": -0.395, "band_gap_with_spin_orbit_eV": 0.0, "states_at_fermi_level_with_spin_orbit_per_eV_per_atom": 0.86, "dimensions_of_bonding": 3, "is_polar": false, "nearest_neighbours_Å": {"Cu–Sn": 2.71, "La–Cu": 3.05}, "neighbours": {"La": "8 Cu (6 at 3.05 and 2 at 3.17 Å) and 6 Sn at 3.52 Å", "Cu": "3 Sn at 2.71 Å, 4 Cu (3 at 3.03 and 1 at 3.19 Å) and 4 La (3 at 3.05 and 1 at 3.17 Å)", "Sn": "6 Cu at 2.71 Å and 6 La at 3.52 Å [distorted icosahedron]"}, "lowest_mixture_of_other_formulas": [{"formula": "LaCuSn", "space_group": "P6_3/mmc", "share_of_atoms": 0.75, "formation_energy_eV_per_atom": -0.668, "structure_is_from": "the Materials Project"}, {"formula": "Cu", "share_of_atoms": 0.25}], "energy_above_that_mixture_meV_per_atom": 107}, "notes_on_the_results": {"notes": ["Another structure of this formula, one built by analogy with a form of PmCu₂Sn, in space group Fm-3m, lies 57 meV per atom above the crystal.", "No lower state came from starting with parallel or opposed spins."]}, "run_times": {"relaxation_and_ground_state": ["The learned potential PET-MAD, first guess at the structure, which DFT may not use (8 atoms): 17 s on 4 vCPUs (AMD EPYC).", "r²SCAN single point, 7 runs (8 atoms): from 13 s (256 k-points, light settings) to 30 s (256 k-points, spin-polarised, light settings) on 4 vCPUs (Intel Xeon), summing to 2.6 min.", "r²SCAN single point, 3 runs (16 atoms, 128 k-points, spin-polarised, light settings): 12 to 19 s each on 16 vCPUs, summing to 49 s.", "r²SCAN relaxation (8 atoms, 256 k-points, 6 steps): 27 s on 4 vCPUs (Intel Xeon).", "r²SCAN single point with band energies (8 atoms, 324 k-points, bands at 128 k-points): 30 s on 4 vCPUs (Intel Xeon).", "r²SCAN single point with density of states (8 atoms, 147 k-points, 1,176-point k-mesh for the density of states): 22 s on 4 vCPUs (Intel Xeon).", "r²SCAN+SOC single point with density of states (8 atoms, 147 k-points, 1,176-point k-mesh for the density of states): 10 s on 16 vCPUs (AMD EPYC).", "Together these used 33 vCPU-minutes."]}}